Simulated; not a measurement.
{"formula": "Na3Y3PuSe8", "space_group": "R-3m", "property": "Bader charges", "method": {"name": "r²SCAN+rVV10, with Bader's analysis of the density", "program": "our DFT code", "known_error": "In our tests on over 100 crystals, our DFT code's and VASP's mean charges of an element differed by 0.01 e in the median, and by about 0.3 e at most, in perchlorates, where our DFT code's match a calculation with all the electrons."}, "notes": ["Sites are numbered by element in the order of the structure's list, and are given only where an element's atoms differ by 0.05 e or more.", "A Bader charge is not an oxidation state: in a salt it's usually smaller, and in an alloy it also counts how the atoms share the space.", "Our own script averages the atoms' charges, and gives any maximum of the density on a bond between two like atoms of a non-metal or metalloid to those atoms.", "The values leave out spin–orbit coupling.", "The remaining notes are on the crystal's structure and ground state.", "A partly filled 5f shell has several states in r²SCAN, and a calculation can end in one that is up to 0.1 eV per atom above the lowest, with another gap and another ranking of the magnetic orders.", "r²SCAN puts the filled 5f levels of plutonium too high and the empty ones too low, so the real gap may be much wider than r²SCAN's.", "With spin–orbit coupling a gap in r²SCAN+rVV10 is usually too narrow, so it needn't be nearer the real one than the gap without.", "r²SCAN+rVV10 can choose the wrong magnetic order, or give one to a crystal that really has none."], "caution": "The crystal's structure or ground state is in some doubt; see the notes after the results.", "structure": {"cell": {"a": 8.232, "c": 20.54}, "sites": [["Na", "9d", 0.5, 0, 0.5], ["Y", "9e", 0.5, 0, 0], ["Pu", "3a", 0, 0, 0], ["Se", "6c", 0, 0, 0.2554], ["Se", "18h", 0.1653, 0.8347, 0.0766]], "relaxed_in": "r²SCAN+rVV10", "starting_structure": "a calculated one from the Alexandria database"}, "values": {"mean_charges_e": {"Na": 0.86, "Y": 1.97, "Pu": 1.82, "Se": -1.29}, "charges_of_unlike_sites_e": {"Se1": -1.41, "Se2": -1.25}, "mean_basin_volumes_Å3": {"Na": 9.5, "Y": 15.1, "Pu": 19.8, "Se": 38.3}}, "ground_state": {"method": "r²SCAN+rVV10", "program": "our DFT code", "energy_above_hull_meV_per_atom": 39, "magnetic_order": "antiferromagnetic"}, "notes_on_the_results": {"notes": ["The remaining notes are on the crystal's structure and ground state.", "The ground state's moments on plutonium are the spins alone, without the orbital moments that spin–orbit coupling brings. The real moments on plutonium, and their order, may be quite different, or they may vanish.", "The ground state's band edges weren't searched for again with spin–orbit coupling, so its gap with that may be too wide."]}, "run_times": {"this_property": ["Our DFT code, r²SCAN+rVV10 single point with Bader charges (30 atoms, 64 k-points, spin-polarised): 4.9 min on 16 vCPUs (Intel Xeon)."]}}